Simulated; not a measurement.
{"formula": "Ti2RuCu", "space_group": "P4/mmm", "property": "plasma frequency and Fermi velocity", "method": {"name": "r²SCAN", "program": "The DFT code and BoltzTraP2 26.3.1", "known_error": "In our tests on 28 metals, its plasma frequencies missed the measured ones by 13% in the median and were mostly too high, most of all in the magnets Fe and FeSn, at 1.7 and 2.6 times the measured."}, "notes": ["BoltzTraP2 interpolated the bands from 315 irreducible k-points. The sums over the Fermi surface are at 300 K, without spin–orbit coupling. The plasma frequency is Drude's, unscreened. All electrons are taken to have one mean free path λ, which isn't calculated. Correlations that make electrons heavier are left out."], "values": {"plasma_frequency_eV": 4.4, "rms_fermi_velocity_1e5_m_per_s": 3.28, "resistivity_times_mean_free_path_1e-16_ohm_m2": 9.27, "lowest_plasma_frequency_eV": 4.22, "highest_plasma_frequency_eV": 4.73, "resistivity_times_mean_free_path_along_best_axis_1e-16_ohm_m2": 8.23, "resistivity_times_mean_free_path_along_worst_axis_1e-16_ohm_m2": 9.89}, "structure": {"cell": {"a": 4.322, "c": 3.07}, "sites": [["Ti", "2e", 0, 0.5, 0.5], ["Ru", "1a", 0, 0, 0], ["Cu", "1c", 0.5, 0.5, 0]], "relaxed_in": "r²SCAN", "starting_structure": "a calculated one from the Alexandria database"}, "ground_state": {"method": "r²SCAN", "program": "dft", "energy_above_hull_meV_per_atom": 78, "magnetic_order": "none"}, "notes_on_the_results": {"notes": ["The plasma frequency is 4.22 eV in the ab plane and 4.73 along c, with a root mean square of 4.40. On their own k-mesh, these sums have 0.99 states per eV and atom at the Fermi level.", "The resistivity times λ is 9.89 × 10⁻¹⁶ Ω m² in the ab plane and 8.23 along c, with a harmonic mean of 9.27."]}, "run_times": {"this_property": ["r²SCAN single point with band energies, 3 runs (4 atoms, 784 k-points): from 9 s (bands at 315 k-points) to 19 s (bands at 320 k-points) on 4 vCPUs (Intel Xeon), summing to 39 s.", "BoltzTraP2, band interpolation and Boltzmann transport, 2 runs (4 atoms, 6 bands): 7 s (135 irreducible k-points) and 8 s (315 irreducible k-points) on 4 vCPUs (AMD EPYC).", "Together these used 3.6 vCPU-minutes."]}}